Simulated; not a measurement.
{"formula": "Re4Si7", "space_group": "Cm", "property": "relaxed structure and ground state", "method": {"name": "MS2", "program": "VASP 6.6.1", "in_general": "The crystal is relaxed with density functional theory in VASP, a plane-wave PAW code, using MS2, a meta-GGA functional, with spin. DFT starts from a learned potential's guess (PET-MAD or PET-OMat) where that lies near the starting structure, and from the starting structure too where the guess goes far. A few collinear magnetic orders are tried wherever a moment survives, and the relaxation keeps the starting symmetry unless such an order lowers it. All this is at 0 K, for perfectly ordered crystals, without zero-point energy, spin–orbit coupling, a Hubbard U or long-range dispersion forces. VASP gives the energies, forces and stresses, and our own optimiser moves the atoms and the cell, with the stress corrected for the finite cutoff. In our tests, runs on one structure settled in states up to 0.17 eV per atom apart, and volumes were up to 8% too small.", "caveats": ["The semiconductor called ReSi₂ lacks an eighth of that Si. This is Re₄Si₇, with those vacancies ordered."]}, "values": {"volume_Å3_per_atom": 13.58, "density_g_per_cm3": 10.47, "formation_energy_eV_per_atom": -0.268, "band_gap_eV": 0.0, "magnetic_order": "none"}, "structure": {"cell": {"a": 23.077, "b": 3.128, "c": 8.286, "beta": 92.69}, "sites": [["Re", "2a", 0, 0, 0], ["Re", "2a", 0.1162, 0, 0.8598], ["Re", "2a", 0.2456, 0, 0.7407], ["Re", "2a", 0.3711, 0, 0.6069], ["Re", "2a", 0.4968, 0, 0.4797], ["Re", "2a", 0.622, 0, 0.3691], ["Re", "2a", 0.7458, 0, 0.2574], ["Re", "2a", 0.8703, 0, 0.1148], ["Si", "2a", 0.0378, 0, 0.2845], ["Si", "2a", 0.0779, 0, 0.5745], ["Si", "2a", 0.174, 0, 0.1258], ["Si", "2a", 0.2031, 0, 0.4508], ["Si", "2a", 0.3284, 0, 0.3125], ["Si", "2a", 0.3429, 0, 0.8916], ["Si", "2a", 0.4522, 0, 0.1844], ["Si", "2a", 0.5304, 0, 0.7796], ["Si", "2a", 0.5824, 0, 0.0739], ["Si", "2a", 0.6637, 0, 0.6774], ["Si", "2a", 0.7604, 0, 0.9712], ["Si", "2a", 0.7894, 0, 0.5465], ["Si", "2a", 0.9154, 0, 0.4145], ["Si", "2a", 0.9259, 0, 0.7872]], "relaxed_in": "MS2", "starting_structure": "a calculated one from the Materials Project", "before_relaxation": {"space_group": "Cm", "cell": {"a": 23.299, "b": 3.159, "c": 8.344, "beta": 92.85}, "sites": [["Re", "2a", 0, 0, 0], ["Re", "2a", 0.1162, 0, 0.8603], ["Re", "2a", 0.2461, 0, 0.7404], ["Re", "2a", 0.3714, 0, 0.6063], ["Re", "2a", 0.4967, 0, 0.479], ["Re", "2a", 0.6219, 0, 0.3702], ["Re", "2a", 0.746, 0, 0.2569], ["Re", "2a", 0.8705, 0, 0.114], ["Si", "2a", 0.0378, 0, 0.2848], ["Si", "2a", 0.0777, 0, 0.5751], ["Si", "2a", 0.1742, 0, 0.1253], ["Si", "2a", 0.2032, 0, 0.4507], ["Si", "2a", 0.3285, 0, 0.3119], ["Si", "2a", 0.3433, 0, 0.8905], ["Si", "2a", 0.4525, 0, 0.1844], ["Si", "2a", 0.5306, 0, 0.7798], ["Si", "2a", 0.5824, 0, 0.0745], ["Si", "2a", 0.6639, 0, 0.6784], ["Si", "2a", 0.7619, 0, 0.9712], ["Si", "2a", 0.7896, 0, 0.5455], ["Si", "2a", 0.9153, 0, 0.4139], ["Si", "2a", 0.9261, 0, 0.7871]]}}, "notes_on_the_results": {"notes": ["Relaxed Re₄Si₇: space group Cm, 22 atoms in the primitive cell, 13.58 Å³ per atom, 10.47 g/cm³", "Neighbours: Re1, Re3, Re4 and Re7 have 8 Si at 2.40 to 2.59 Å and 4 Re at 2.97 to 3.19 Å. Re2 and Re5 have 8 Si at 2.47 to 2.61 Å and 4 Re at 2.97 to 3.19 Å. Re6 has 10 Si at 2.51 to 2.86 Å and 4 Re (1 at 3.05, 1 at 3.07 and 2 at 3.13 Å). Re8 has 9 Si at 2.48 to 3.06 Å and 4 Re (2 at 3.13, 1 at 3.16 and 1 at 3.18 Å). Si1, Si4 and Si9 have 5 Re at 2.47 to 2.57 Å and 5 Si at 2.53 to 2.74 Å. Si2 has 5 Re (1 at 2.49, 2 at 2.54 and 2 at 2.56 Å) and 5 Si (1 at 2.53, 2 at 2.59 and 2 at 2.63 Å). Si3 has 5 Re (2 at 2.49, 1 at 2.52 and 2 at 2.86 Å) and 5 Si (2 at 2.65, 1 at 2.74 and 2 at 2.88 Å). Si5, Si7, Si10, Si12 and Si13 have 5 Re at 2.47 to 2.69 Å and 4 Si at 2.62 to 2.68 Å. Si6 has 4 Re (3 at 2.48 and 1 at 2.52 Å) and 4 Si (2 at 2.57 and 2 at 2.65 Å). Si8 has 5 Re (2 at 2.53, 1 at 2.57 and 2 at 2.59 Å) and 5 Si (2 at 2.59, 1 at 2.67 and 2 at 2.88 Å). Si11 has 4 Re (1 at 2.41, 2 at 2.48 and 1 at 2.75 Å) and 4 Si (2 at 2.57 and 2 at 2.88 Å). Si14 has 4 Re (1 at 2.40, 2 at 2.47 and 1 at 3.06 Å) and 4 Si (2 at 2.65 and 2 at 2.88 Å).", "Formation energy: −0.268 eV per atom, from hcp Re (space group P6_3/mmc) and Si (space group Fd-3m).", "Magnetism: no moments. No lower state came from starting with parallel spins.", "Band gap (MS2): none, as the valence and conduction bands overlap, by at least 0.12 eV. The density of states at the Fermi level, averaged over about 0.1 eV, is 0.04 per eV per atom."]}, "run_times": {"this_calculation": ["The learned potential PET-MAD, first guess at the structure, which DFT may not use (22 atoms): 14 s on 4 vCPUs (AMD EPYC).", "VASP, MS2 single point, 2 runs (22 atoms, light settings): 40 min (80 k-points) and 43 min (24 k-points, spin-polarised) on 4 vCPUs (AMD EPYC).", "VASP, MS2 single point, 2 runs (22 atoms): 5.6 min (225 k-points) and 31 min (80 k-points, spin-polarised, light settings) on 16 vCPUs.", "The learned potential PET-OMat, finite-difference Hessian to precondition DFT's relaxation (22 atoms): 13 s on 4 vCPUs (AMD EPYC).", "VASP, MS2 relaxation (22 atoms, 60 k-points, 4 steps): 45 min on 16 vCPUs (AMD EPYC).", "VASP, MS2 single point with band energies (22 atoms, 225 k-points, bands at 585 k-points): 71 min on 16 vCPUs (AMD EPYC).", "Together these used 46 vCPU-hours."]}}